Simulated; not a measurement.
{"formula": "NaSbF6", "space_group": "Fm-3m", "property": "effective masses", "method": {"name": "r²SCAN without spin–orbit coupling or phonons, as the bare bands' conductivity masses, averaged over each edge's carriers at 300 K", "program": "The DFT code and BoltzTraP2 26.3.1", "known_error": "We have no test on bands as narrow as its holes', whose masses depend strongly on the functional, and whose real carriers often hop as small polarons, while in our tests the electrons' masses of 12 semiconductors were 8% off HSE06's."}, "notes": ["The distance to the next band is the least at one k-point, among the states within 0.1 eV of the edge.", "The remaining notes are on the crystal's structure and ground state.", "A real form can lie above another if it is made at high pressure or temperature. DFT can also misrank two forms, as r²SCAN puts rutile above anatase, and hcp Co above bcc.", "The gap of a halide in r²SCAN is typically 25 to 35% too narrow, by our tests."], "caution": "The crystal's structure or ground state is in some doubt; see the notes after the results.", "values": {"electron_mass_mₑ": 0.91, "electron_density_of_states_mass_mₑ": 0.89, "effective_density_of_conduction_states_at_300_K_per_cm3": 2.1e+19, "conduction_bottom_at": "Γ", "distance_to_the_next_conduction_band_eV": 4.24, "hole_mass_mₑ": 7.5, "hole_density_of_states_mass_mₑ": 24, "effective_density_of_valence_states_at_300_K_per_cm3": 3e+21, "valence_top_at": "Γ", "distance_to_the_next_valence_band_eV": 0.0}, "structure": {"cell": {"a": 8.315}, "sites": [["Na", "4a", 0, 0, 0], ["Sb", "4b", 0.5, 0.5, 0.5], ["F", "24e", 0.2726, 0, 0]], "relaxed_in": "r²SCAN", "starting_structure": "a calculated one from the Materials Project"}, "ground_state": {"method": "r²SCAN", "program": "dft", "energy_above_hull_meV_per_atom": 7, "magnetic_order": "none"}, "notes_on_the_results": {"notes": ["Three bands meet at the valence top.", "The remaining notes are on the crystal's structure and ground state.", "The crystal lies 7 meV per atom above another structure of this formula, one built by analogy with a form of NaBiF₆, in space group R-3."]}, "run_times": {"this_property": ["r²SCAN single point with band energies, 4 runs (8 atoms, 4×4×4 k-mesh): from 3 s (bands at 1 k-point) to 10 s (bands at 110 k-points) on 4 vCPUs (AMD EPYC), summing to 25 s.", "r²SCAN single point with band energies, 2 runs (8 atoms, 4×4×4 k-mesh, bands at 320 k-points): 6 s each on 16 vCPUs (AMD EPYC).", "BoltzTraP2, band interpolation and Boltzmann transport (8 atoms, 4 bands, 152 irreducible k-points): 5 s on 4 vCPUs (AMD EPYC).", "Together these used 5.2 vCPU-minutes."]}}